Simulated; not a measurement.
{"formula": "CuMgCoF6", "space_group": "C2/c", "property": "lattice thermal conductivity", "of": {"temperature_K": 600}, "method": {"name": "the phonons' Boltzmann equation with three-phonon, four-phonon and isotope scattering but none by spins, and wave-like tunnelling between branches, on forces from r²SCAN+U", "program": "The DFT code, phono3py 4.13 and FourPhonon 1.3, with our own scripts for the force constants", "known_error": "In our test of r²SCAN near 300 K on 7 crystals with such strongly damped phonons, it was typically a factor of 1.4 from the measured value, and mostly too low. None of those was a metal or a magnet, or held hydrogen."}, "notes": ["The crystal is taken as perfectly ordered, and any mixing of its elements on one kind of site, as in a solid solution, would usually lower the conductivity, and greatly if their masses differ widely.", "The conductivity is a mean over directions, for the perfect lattice as it is at 0 K, whether or not that survives to this temperature.", "The force constants were fitted to the forces in 40 randomly displaced supercells, with Born charges found by perturbation theory with PBEsol+U, on the crystal as relaxed in that, with a U of 3.32 eV on Co and 7 eV on Cu.", "The forces are those of the ferrimagnetic state that was calculated, at 0 K. Heat that the spins carry is left out, and so is their scattering of phonons. That scattering would lower the lattice's part, above all where the spins are disordered. In our test at 300 K, MnF₂, MnO and MnTe, and NiO and Fe₂O₃ with a U, came out at 0.7 to 1.4 times their measured conductivities, but Cr₂O₃ at 3.4 times.", "The strongest bonds set the cubic forces' share, which says little of a loosely held atom.", "The carriers' medians are weighted by the heat that each mode carries, and that of the free path needn't be the product of the other two. These medians follow whichever modes still carry the heat, so more scattering can raise them.", "Branches are counted from the lowest at each wavevector.", "The phonons' mesh has 350 wavevectors, and a listed mode's share of the heat is that of all its equivalent wavevectors together. The modes nearest Γ also stand for the longer waves that the mesh misses, so their shares, and those of the lowest frequencies, depend on the mesh. The four-phonon rates are sampled at random, so the lifetime and share of a mode that is scattered mostly that way can be far off.", "Tunnelling between branches is in the conductivity, and is left out of the shares of the heat and of the medians.", "An element's sites are numbered in the order in which the structure lists them.", "The heat capacity and the diffusivity too are the vibrations' alone.", "Wavevectors q are in the reciprocal axes of the conventional cell.", "The remaining notes are on the crystal's structure and ground state.", "r²SCAN+U can choose the wrong magnetic order, or give one to a crystal that really has none."], "caution": "Some of these results are doubtful; see the notes after them.", "values": {"conductivity_W_per_m_K": 2.0, "conductivity_by_axis_W_per_m_K": {"a": 2.3, "b": 2.0, "c": 1.6}, "isotopically_pure_conductivity_W_per_m_K": 2.0, "conductivity_in_100_nm_grains_W_per_m_K": 1.9, "conductivity_by_axis_within_one_100_nm_grain_W_per_m_K": {"a": 2.2, "b": 1.9, "c": 1.6}, "frequency_below_which_heat_is_carried_in_100_nm_grains_cm-1": {"50%": 82, "90%": 256}, "percent_of_heat_by_the_lowest_three_branches_in_100_nm_grains": 56, "lattice_thermal_diffusivity_mm2_per_s": 0.56, "isochoric_heat_capacity_MJ_per_m3_K": 3.56, "heat_carriers": {"median_free_path_nm": 3.3, "median_speed_km_per_s": 2.6, "median_lifetime_ps": 1.2, "percent_of_heat_capacity_that_carries_half_the_heat": 1.7}, "frequency_below_which_heat_is_carried_cm-1": {"50%": 77, "90%": 243}, "percent_of_heat_by_frequency_cm-1": {"0 to 50": 28, "50 to 100": 36, "100 to 150": 14, "150 to 200": 8, "200 to 250": 5, "250 to 300": 3, "300 to 350": 2, "over 350": 5}, "percent_of_heat_by_branch": {"1": 18, "2": 24, "3": 17, "4": 5, "5": 5, "6": 2, "7 to 54": 29}, "modes_that_carry_the_most_heat": [{"branch": 3, "at": "q = (0, 0, 1/5)", "equivalent_wavevectors": 2, "frequency_cm-1": 38, "speed_km_per_s": 4.9, "lifetime_ps": 6.7, "percent_of_heat": 2.8}, {"branch": 3, "at": "q = (0, 1/5, 0)", "equivalent_wavevectors": 2, "frequency_cm-1": 43, "speed_km_per_s": 5.6, "lifetime_ps": 4.7, "percent_of_heat": 2.5}, {"branch": 3, "at": "q = (1/7, 0, 0)", "equivalent_wavevectors": 2, "frequency_cm-1": 56, "speed_km_per_s": 5.9, "lifetime_ps": 2.8, "percent_of_heat": 2.2}, {"branch": 2, "at": "q = (1/7, 1/5, 0)", "equivalent_wavevectors": 4, "frequency_cm-1": 38, "speed_km_per_s": 3.2, "lifetime_ps": 5.3, "percent_of_heat": 1.9}, {"branch": 2, "at": "q = (0, 1/5, 0)", "equivalent_wavevectors": 2, "frequency_cm-1": 25, "speed_km_per_s": 3.3, "lifetime_ps": 10, "percent_of_heat": 1.8}, {"branch": 1, "at": "q = (1/7, 0, 1/5)", "equivalent_wavevectors": 2, "frequency_cm-1": 33, "speed_km_per_s": 3.2, "lifetime_ps": 8.6, "percent_of_heat": 1.5}, {"branch": 3, "at": "q = (0, 1/5, 1/5)", "equivalent_wavevectors": 4, "frequency_cm-1": 60, "speed_km_per_s": 5.0, "lifetime_ps": 1.9, "percent_of_heat": 1.5}, {"branch": 2, "at": "q = (0, 0, 1/5)", "equivalent_wavevectors": 2, "frequency_cm-1": 26, "speed_km_per_s": 3.3, "lifetime_ps": 7.3, "percent_of_heat": 1.4}], "heat_capacity_weighted_anharmonic_linewidth_percent_of_frequency": 7.4, "cubic_forces_at_classical_thermal_displacements_percent_of_harmonic": 29, "four_phonon_percent_of_heat_carrying_phonons_scattering": 15, "tunnelling_percent_of_conductivity": 42}, "structure": {"cell": {"a": 5.109, "b": 8.927, "c": 8.786, "beta": 91.08}, "sites": [["Cu", "4a", 0, 0, 0], ["Mg", "4e", 0, 0.3213, 0.25], ["Co", "4e", 0, 0.6545, 0.25], ["F", "8f", 0.1554, 0.1525, 0.375], ["F", "8f", 0.1718, 0.4864, 0.3708], ["F", "8f", 0.1814, 0.1826, 0.8654]], "relaxed_in": "r²SCAN+U (U = 2.3 eV on Co)", "starting_structure": "a calculated one from the Alexandria database"}, "ground_state": {"method": "r²SCAN+U", "program": "dft", "energy_above_hull_meV_per_atom": 59, "magnetic_order": "ferrimagnetic", "kind_of_order_is_decided_in_this_method": false}, "notes_on_the_results": {"notes": ["The conductivity would be 11% higher without four-phonon scattering, and unchanged in the relaxation-time approximation.", "Our own correction for the longest sound waves, which phono3py's mesh samples poorly, gives 7% of the conductivity.", "The grains' walls are taken to scatter every phonon. The conductivity in grains includes 0.84 W/(m K) of tunnelling, which was calculated again with the walls' scattering added to the modes' widths. The values by axis within one grain include tunnelling.", "Tunnelling isn't calculated again for the mean values without four-phonon scattering and with one isotope of each element, but is held at 0.84 W/(m K).", "By the fitted force constants, the lowest optical mode at Γ is 66 cm⁻¹, moving the atoms mostly along a, with 65% of its kinetic energy on F (30% on F2 and 21% on F3), 24% on Co and 12% on Mg; and the lowest mode of the waves that double the cell, at q = (0, 0, 1/2), is 42 cm⁻¹, moving the atoms mostly along a, with 50% of its kinetic energy on F (19% on F2 and 16% on F3), 23% on Co, 17% on Cu and 10% on Mg. A mode can be low because its atoms are heavy, so these shares needn't show which atom is held most loosely. But a separate calculation by frozen waves gave 42 cm⁻¹ for the lowest optical mode at Γ. So at least one of the two calculations is off there, and the conductivity may be too.", "At 600 K its phonons are strongly damped. Heat then also shifts their frequencies, which is left out, and can change the value by a third or more.", "A separate calculation of its harmonic spectrum, by frozen waves, found no imaginary mode at its own wavevectors.", "The remaining notes are on the crystal's structure and ground state.", "The crystal's relaxation began in space group P-31c with 18 atoms in the primitive cell, and didn't keep that symmetry.", "The magnetic order is undecided, since the lowest states are too close to rank with confidence.", "The crystal has moments on Cu, which has no U, and in our tests on such compounds the gap in r²SCAN+U was typically a third of HSE06's."]}, "run_times": {"this_property": ["Drawing of randomly displaced supercells: 3 s on 4 vCPUs (AMD EPYC).", "r²SCAN+U single point, 44 runs (spin-polarised): from 69 s (108 atoms, 8 k-points) to 7.9 min (180 atoms, 2×2×2 k-mesh) on 16 vCPUs, summing to 1.7 h.", "PBEsol+U single point, 2 runs (36 atoms, 24 k-points, spin-polarised): 27 to 39 s each on 4 vCPUs (Intel Xeon).", "PBEsol+U single point, 2 runs (spin-polarised): 16 s (18 atoms, 180 k-points) and 31 s (36 atoms, 90 k-points) on 16 vCPUs (AMD EPYC).", "PBEsol+U search for the lowest filling of the orbitals (36 atoms, 12 k-points, spin-polarised, light settings): 90 s on 16 vCPUs (AMD EPYC).", "PBEsol+U relaxation (36 atoms, 24 k-points, spin-polarised, 8 steps): 20 s on 16 vCPUs (AMD EPYC).", "PBEsol+U single point with band energies, 3 runs (18 atoms, 180 k-points, spin-polarised): from 14 s (bands at 61 k-points) to 21 s (bands at 80 k-points) on 16 vCPUs (AMD EPYC), summing to 52 s.", "PBEsol+U DFPT permittivity and Born charges with their ground state (18 atoms, 75 k-points, spin-polarised): 4.8 min on 16 vCPUs (AMD EPYC).", "phono3py and FourPhonon, phonon Boltzmann transport with three-phonon scattering and randomly sampled four-phonon processes, after a fit of force constants to given forces (18 atoms, 350 three-phonon q-points): 4.7 min on 16 vCPUs (AMD EPYC).", "Together these used 30 vCPU-hours."]}}